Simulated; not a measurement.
{"formula": "La(SO4)Br", "space_group": "C2/m", "property": "spin–orbit splittings at the band edges", "method": {"name": "r²SCAN with spin–orbit coupling", "program": "dft", "known_error": "In our tests on 11 semiconductors with no atom heavier than tellurium, r²SCAN's split-off energies were typically 5% under the measured ones (in Carrier and Wei, arXiv:cond-mat/0403409), while its gaps are usually too narrow, and its spin splittings have had only one test against measurement (Sakano et al., arXiv:1205.3005)."}, "notes": ["The bands, and so the gap, were made self-consistent with spin–orbit coupling, with no atom moved.", "The crystal has an inversion, which with time reversal keeps every level twofold, so no band's spins are split.", "Coordinates of k are in the reciprocal axes of the conventional cell.", "The remaining notes are on the crystal's structure and ground state.", "The gap in r²SCAN is typically 20 to 30% too narrow, by our tests."], "structure": {"cell": {"a": 10.284, "b": 7.167, "c": 6.745, "beta": 103.1}, "sites": [["La", "4i", 0.2388, 0, 0.1549], ["S", "4i", 0.3673, 0, 0.7446], ["Br", "4i", 0.0298, 0, 0.7561], ["O", "4i", 0.2973, 0, 0.5301], ["O", "4i", 0.4888, 0, 0.2339], ["O", "8j", 0.1755, 0.3357, 0.1473]], "relaxed_in": "r²SCAN", "starting_structure": "a calculated one from the Alexandria database"}, "values": {"r²SCAN_gap_without_the_coupling_eV": 3.27, "r²SCAN_gap_with_the_coupling_eV": 3.22, "valence_top_at": "Γ", "conduction_bottom_at": "zone-boundary point k = (1, 0, 0)", "valence_spin_splitting_meV": 0, "valence_spin_splitting_coefficient_α_eV_Å": 0, "conduction_spin_splitting_meV": 0, "conduction_spin_splitting_coefficient_α_eV_Å": 0}, "ground_state": {"method": "r²SCAN", "program": "dft", "energy_above_hull_meV_per_atom": 25, "magnetic_order": "none"}, "notes_on_the_results": {"notes": ["Without the coupling, neither edge is a threefold level that lies clear of the other bands, so no split-off energy is given."]}, "run_times": {"this_property": ["r²SCAN+SOC single point with band energies (14 atoms, 48 k-points, with a search for the band edges over many further k-points): 25 s on 16 vCPUs (Intel Xeon)."]}}